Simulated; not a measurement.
{"formula": "SrBi2Nb2O9", "space_group": "Cmc2_1", "property": "point defect", "of": {"defect": "Li on Sr's site"}, "method": {"name": "DD-RSH-CAM supercell at one k-point, with the atoms held where r²SCAN left them after a search in PBEsol, and corrected for its size", "program": "VASP 6.6.1, with our DFT code for the band gap and the permittivities, and pydefect 0.10.1 for the correction", "known_error": "Four deep acceptors' levels were 0.4 to 1.2 eV deeper than measured."}, "notes": ["Charges from +1 to −1 were calculated, in a supercell of 112 atoms whose images lie 11.2 Å apart. There, at one mean-value k-point, away from Γ, VASP relaxed eleven defect structures with PBEsol, and then, with r²SCAN, the best at each charge that the defect held. A relaxation stops, often at its first step in the second functional, once it is predicted to gain under 4 meV more in the first or 8 meV in the second, and that gain is counted. One that runs out of steps may have up to 50 meV left. The size correction (after Kumagai and Oba) uses a static permittivity of 49 to 185 by axis.", "This Li has no valence electron left to give once the defect's charge is −1, so at +1 the further holes are on the host's atoms. Only the nearest neighbours are listed, so longer bonds may be left out."], "caution": "Some of these results are doubtful; see the notes after them.", "structure": {"cell": {"a": 24.981, "b": 5.573, "c": 5.591}, "sites": [["Sr", "4a", 0, 0.25, 0], ["Bi", "8b", 0.1998, 0.2188, 0.078], ["Nb", "8b", 0.0835, 0.2504, 0.4966], ["O", "4a", 0, 0.297, 0.4636], ["O", "8b", 0.0675, 0.0188, 0.7378], ["O", "8b", 0.0847, 0.4754, 0.1987], ["O", "8b", 0.1567, 0.1833, 0.4613], ["O", "8b", 0.2501, 0.479, 0.2829]], "relaxed_in": "r²SCAN", "starting_structure": "a calculated one from the Materials Project"}, "values": {"host_band_gap_eV": 4.33, "stable_charges": [1, 0, -1], "transition_levels": [{"charges": "+1/0", "above_valence_band_eV": 1.29, "below_conduction_band_eV": 3.04}, {"charges": "0/-1", "above_valence_band_eV": 1.46, "below_conduction_band_eV": 2.87}]}, "ground_state": {"method": "r²SCAN", "program": "our DFT code", "energy_above_hull_meV_per_atom": 0, "magnetic_order": "none"}, "notes_on_the_results": {"notes": ["VASP then ran DD-RSH-CAM on four of the defect's structures and on the perfect cell, with the atoms held. Those are the states that were stable in r²SCAN or might become so, and the hybrid hasn't tested any other charge. The valence-band top is the perfect cell's highest level, moved by r²SCAN's step from its k-point to the true top, and the gap of 4.3 eV is DD-RSH-CAM's by our DFT code. These values leave out spin–orbit coupling, which widens the ground state's gap by 0.02 eV. DD-RSH-CAM's share of exact exchange falls from 100% at short range to 18% at long range, which is the inverse of the crystal's electronic permittivity, and is half way between at 0.4 Å. Where a band edge is made of d levels whose shell isn't full, DD-RSH-CAM's gap can be far too wide: by 1 to 3 eV in the monoxides from MnO to NiO (Liu et al., 2020, J. Phys.: Condens. Matter 32, 015502). In our tests it is 0.7 eV too wide in TiO₂, whose shell is empty, and in LiCoO₂, whose cobalt has no moment, it is 6.5 eV where HSE06 gives 4.2.", "As the Fermi level rises through the gap, the defect's charge goes from +1 to 0, then −1. (+1/0) lies 1.29 eV above the valence-band top and 3.04 eV below the conduction-band bottom. (0/−1) lies 1.46 eV above the valence-band top and 2.87 eV below the conduction-band bottom.", "Counting from the valence-band top, the study from r²SCAN's energies, in HSE06's gap of 3.6 eV, has (+1/−1) at 0.76 eV. That puts (+1/−1) 2.87 eV below HSE06's conduction-band bottom.", "At a charge of −1, it has 6 O at 2.16 to 2.78 Å, where Sr had 10 O at 2.53 to 3.05 Å (of which 4 O are now 3.15 to 3.32 Å away), and lies 0.7 Å off the site. At a charge of 0, with one unpaired electron and 77% of the atoms' spin on one O, it has 8 O at 2.03 to 2.90 Å, where Sr had 10 O at 2.53 to 3.05 Å (of which 2 O are now 3.01 to 3.80 Å away), and lies 0.7 Å off the site. At a charge of +1, it has 9 O at 2.07 to 2.85 Å, where Sr had 10 O at 2.53 to 3.05 Å (of which 1 O is now 3.46 Å away), and lies 0.4 Å off the site, and one O atom has moved 1.2 Å towards the defect's site, and two O have formed a bond of 1.51 Å.", "At a charge of +1, DD-RSH-CAM leaves a force of 1.3 eV/Å, net of any in the perfect cell, on an atom, so that state might gain up to some tenths of an eV by relaxing.", "The charge 0 is stable by only 0.08 eV, which is within this method's error, so it may not be stable at all.", "The remaining notes are on the crystal's structure and ground state.", "Without spin–orbit coupling, a wide gap in r²SCAN of an oxide of Bi is typically within about 10% of the measured edge of absorption."]}, "run_times": {"this_property": ["Our DFT code, r²SCAN DFPT permittivity and Born charges with their ground state (28 atoms, 48 k-points, further k-points of its own for the field's response): 33 s on 16 vCPUs (AMD EPYC).", "Our DFT code, RPA@r²SCAN dielectric matrix at one q-point with its ground state (28 atoms, 4 k-points, 1,623 empty bands, 150 eV screening cutoff): 99 s on 16 vCPUs (AMD EPYC).", "Our DFT code, DD-RSH-CAM single point (28 atoms, 36 k-points): 2.2 min on 16 vCPUs (AMD EPYC).", "Our DFT code, DD-RSH-CAM's screened stand-in single point with band energies (28 atoms, 36 k-points, bands at 1 k-point): 5.9 min on 16 vCPUs (AMD EPYC).", "Our DFT code, r²SCAN single point (28 atoms, 36 k-points): 16 s on 4 vCPUs (Intel Xeon 6975P-C).", "Our DFT code, HSE06 single point (28 atoms, 36 k-points): 2.2 min on 16 vCPUs (AMD EPYC).", "Our DFT code, HSE06 single point with band energies (28 atoms, 36 k-points, bands at 1 k-point): 3.3 min on 16 vCPUs (AMD EPYC).", "Our DFT code, r²SCAN single point with band energies (28 atoms, 72 k-points, bands at 4 k-points): 15 s on 16 vCPUs (AMD EPYC).", "Our DFT code, r²SCAN DFPT Γ-point phonons, permittivity and Born charges with their ground state (28 atoms, 48 k-points, further k-points of its own for the field's response): 3.0 min on 16 vCPUs (AMD EPYC).", "pydefect, finite-size charge corrections, 29 runs: 2 to 5 s each on 4 vCPUs, summing to 89 s.", "Its runs, timed or not, include those on the perfect crystal, and the semilocal search for the defect's structures."]}}